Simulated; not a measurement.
{"formula": "Pb2Ti3O8", "space_group": "C2/m", "property": "surface energy and band edges", "of": {"face": "(1 0 0)", "termination": "Pb, with O at 1.25 Å beneath it as cut"}, "method": {"name": "r²SCAN+rVV10 on a slab, with HSE06 for the band edges that are marked so", "program": "dft", "known_error": "In our tests on ten faces, ionisation energies were on average 0.4 eV off in HSE06 and 0.8 in r²SCAN, and up to 1.1 and 1.7 too low (MgO), and seven faces' affinities 0.3 and 0.4 eV off on average, and up to 0.9 and 1.2; the surface energy is untested."}, "notes": ["Layers, chains or molecules can stay where the learned potential left them, with forces under the limit, so the outer atoms' moves are unsure.", "The cut breaks only long contacts, 19.5 Pb–O (2.75 to 2.92 Å) per nm², for the two new faces together.", "The slab is bare and stoichiometric. A learned potential (PET-OMat) chose its cut and starting positions, from which r²SCAN+rVV10 relaxed it, with its middle held. A reconstruction may have been missed.", "The remaining notes are on the crystal's structure and ground state.", "The gap in r²SCAN+rVV10 is typically 20 to 30% too narrow, by our tests."], "structure": {"cell": {"a": 12.214, "b": 5.999, "c": 5.133, "beta": 109.71}, "sites": [["Pb", "4i", 0.2933, 0, 0.8368], ["Ti", "2a", 0, 0, 0], ["Ti", "4h", 0, 0.2591, 0.5], ["O", "4i", 0.0874, 0, 0.3974], ["O", "4i", 0.4022, 0, 0.5365], ["O", "8j", 0.0905, 0.2273, 0.8908]], "relaxed_in": "r²SCAN+rVV10", "starting_structure": "a calculated one, made by putting other elements into a structure from the Materials Project or the Crystallography Open Database and relaxing it with the learned potential PET-OMat", "slab": {"atoms": 39, "thickness_A": 17.2, "surface_cell": {"a": 5.13, "b": 6.0, "gamma": 90.0}}}, "values": {"surface_energy_J_per_m2": 0.29, "ionisation_energy_eV": 4.63, "electron_affinity_eV": 2.73, "ionisation_energy_hse06_eV": 4.98, "electron_affinity_hse06_eV": 2.17, "gap_at_face_eV": 1.89, "tensile_surface_stress_averaged_over_directions_N_per_m": 0.7, "outer_atoms_move_out_from_slab_middle_A": {"Pb": -0.12}}, "ground_state": {"method": "r²SCAN+rVV10", "program": "dft", "energy_above_hull_meV_per_atom": 39, "magnetic_order": "none"}, "notes_on_the_results": {"notes": ["The values leave out spin–orbit coupling, which takes the crystal's gap from 1.89 to 1.83 eV, and can move both band edges."]}, "run_times": {"this_property": ["The learned potential PET-OMat, first guess at the structure, which DFT may not use (13 atoms): 18 s on 4 vCPUs (Intel Xeon).", "The learned potential PET-OMat, screening and relaxations of candidate slabs, 3 runs (at most 128 atoms): from 69 s (1 face) to 7.2 min (14 faces) on 16 vCPUs (AMD EPYC), summing to 10 min.", "r²SCAN+rVV10 relaxation in a fixed cell (26 atoms, 12 k-points, cell with vacuum, 7 steps): 40 s on 4 vCPUs (Intel Xeon 6975P-C).", "r²SCAN+rVV10 single point, 7 runs (cell with vacuum): from 11 s (26 atoms, 12 k-points) to 24 s (78 atoms, 9 k-points) on 16 vCPUs (AMD EPYC), summing to 2.0 min.", "r²SCAN+rVV10 single point, 5 runs: from 12 s (13 atoms, 80 k-points) to 21 s (26 atoms, 6 k-points, cell with vacuum) on 4 vCPUs (AMD EPYC), summing to 76 s.", "r²SCAN+rVV10 relaxation in a fixed cell, 5 runs (cell with vacuum): from 20 s (26 atoms, 12 k-points, 6 steps) to 65 s (78 atoms, 9 k-points, 9 steps) on 16 vCPUs (AMD EPYC), summing to 3.0 min.", "r²SCAN+rVV10 single point with band energies, 3 runs (cell with vacuum): from 27 s (39 atoms, 16 k-points, bands at 28 k-points) to 56 s (78 atoms, 9 k-points, bands at 20 k-points) on 16 vCPUs (AMD EPYC), summing to 1.9 min.", "r²SCAN+rVV10 single point with band energies, 2 runs (13 atoms, bands at 1 k-point): 8 s (60 k-points) and 8 s (48 k-points) on 4 vCPUs (AMD EPYC).", "HSE06 single point, 4 runs: from 16 s (13 atoms, 60 k-points) to 50 s (52 atoms, 4 k-points, cell with vacuum) on 16 vCPUs (AMD EPYC), summing to 2.0 min.", "Together these used 5.3 vCPU-hours.", "These runs were for 3 cuts of its faces together."]}}